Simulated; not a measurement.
{"formula": "Rb3NaU3S8", "space_group": "R-3m", "property": "effective masses", "method": {"name": "r²SCAN+rVV10 without spin–orbit coupling or phonons, as the bare bands' conductivity masses, averaged over each edge's carriers at 300 K", "program": "The DFT code and BoltzTraP2 26.3.1"}, "notes": ["A carrier's mass is the harmonic mean over directions.", "The distance to the next band is the least at one k-point, among the states within 0.1 eV of the edge.", "A density-of-states mass is that of one band with both spins which would hold as many carriers.", "Spin–orbit coupling splits a degenerate valence top, and can make the holes' density-of-states mass lighter.", "The moments are held in their order, which a real crystal may have lost at 300 K. Another order, even of nearly the same energy, can halve or double a heavy mass.", "Values are capped at 50 mₑ. A heavier mass is only rough, and the interpolation's noise can make it far too light.", "In reality an actinide's 5f bands are much changed by spin–orbit coupling and by correlation, which are left out, so the figures for any edge that is made of them are only a rough guide.", "Coordinates of k are in the reciprocal axes of the conventional cell.", "The remaining notes are on the crystal's structure and ground state.", "A partly filled 5f shell has several states in r²SCAN, and a calculation can end in one that is up to 0.1 eV per atom above the lowest, with another gap and another ranking of the magnetic orders.", "The ground state's moments on uranium are the spins alone, without the orbital moments that spin–orbit coupling brings. The real moments on uranium, and their order, may be quite different, or they may vanish.", "r²SCAN puts the filled 5f levels of uranium too high and the empty ones too low, so the real gap may be much wider than r²SCAN's.", "r²SCAN+rVV10 can choose the wrong magnetic order, or give one to a crystal that really has none."], "caution": "Some of these results are doubtful; see the notes after them.", "structure": {"cell": {"a": 8.135, "c": 22.718}, "sites": [["Rb", "9d", 0.5, 0, 0.5], ["Na", "3a", 0, 0, 0], ["U", "9e", 0.5, 0, 0], ["S", "6c", 0, 0, 0.2682], ["S", "18h", 0.1558, 0.8442, 0.6034]], "relaxed_in": "r²SCAN+rVV10", "starting_structure": "a calculated one from the Alexandria database"}, "values": {"electron_mass_mₑ": 4.3, "electron_masses_by_direction_mₑ": {"in the ab plane": 2.9, "along c": "over 50"}, "electron_density_of_states_mass_mₑ": 6.3, "effective_density_of_conduction_states_at_300_K_per_cm3": 4e+20, "conduction_bottom_at": "near k = (0.33, 0.34, 0.11)", "distance_to_the_next_conduction_band_of_its_spin_eV": 0.02, "distance_to_the_conduction_bottom_of_the_other_spin_eV": 0.93, "hole_mass_mₑ": 9.7, "hole_masses_by_direction_mₑ": {"in the ab plane": 6.5, "along c": "over 50"}, "hole_density_of_states_mass_mₑ": 8.6, "effective_density_of_valence_states_at_300_K_per_cm3": 6.3e+20, "valence_top_at": "Γ", "distance_to_the_next_valence_band_of_its_spin_eV": 0.0, "distance_to_the_valence_top_of_the_other_spin_eV": 1.45}, "ground_state": {"method": "r²SCAN+rVV10", "program": "dft", "energy_above_hull_meV_per_atom": 27, "magnetic_order": "ferromagnetic", "kind_of_order_is_decided_in_this_method": false}, "notes_on_the_results": {"notes": ["Electrons, whose edge lies at a point near k = (0.33, 0.34, 0.11): 2.86 mₑ in the ab plane and 1100 along c, with a harmonic mean of 4.29. Their density-of-states mass, that of one band with both spins which would hold as many carriers as all their valleys do, is 6.34 mₑ. At the edge's own wavevector, the next band of its spin lies 0.16 eV higher. Among the states within 0.1 eV of the edge, that vertical distance falls to about 0.02 eV. The other spin's edge lies about 0.93 eV higher.", "Holes, whose edge lies at Γ: 6.49 mₑ in the ab plane and 380 along c, with a harmonic mean of 9.66. Their density-of-states mass, that of one band with both spins which would hold as many carriers as all their valleys do, is 8.61 mₑ. Two bands of one spin meet at the edge, to within 5 meV. The other spin's edge lies about 1.45 eV lower.", "HSE06 puts the conduction bottom at zone-boundary point k = (0.5, 0, 0.5), so the electrons' masses may differ from these.", "The gap of these bands, 0.52 eV, is well under HSE06's, 2.37, so their edges may be other states than the real ones, or have other shapes.", "The remaining notes are on the crystal's structure and ground state.", "The magnetic order is undecided, since the lowest states are too close to rank with confidence."], "on_the_method": {"known_error": "We have no test on magnets or on bands as narrow as its electrons' and holes', whose masses depend strongly on the functional, and whose real carriers often hop as small polarons."}}, "run_times": {"this_property": ["r²SCAN+rVV10 single point with band energies, 6 runs (15 atoms, 98 k-points, spin-polarised): from 17 s (bands at 1 k-point) to 1.9 min (bands at 260 k-points) on 16 vCPUs (Intel Xeon), summing to 6.1 min.", "BoltzTraP2, band interpolation and Boltzmann transport (15 atoms, 11 bands, 376 irreducible k-points): 4 s on 4 vCPUs (AMD EPYC).", "Together these used 98 vCPU-minutes."]}}